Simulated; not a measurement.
{"formula": "Sc2Ir5GeSi2", "space_group": "P4/mbm", "property": "relaxed structure and formation energy", "method": {"name": "r²SCAN", "program": "our DFT code", "known_error": "On alloys and other crystals with few anions or none in our tests, it missed measured formation enthalpies by 0.05 eV per atom and volumes by 1.5% on average. Its competing phases and elements may have used any of our builds. Put on one zero, their energies agreed within 0.13 meV per atom in nine of ten, but about one magnetic run in fifty ended in another state."}, "notes": ["A learned potential took the relaxation's first steps, and DFT finished it. No distortion of lower symmetry was looked for, except any that an order of spins or orbitals brings, so the crystal may be unstable against one.", "The values with spin–orbit coupling rest on a further run, with no atom moved. All the others leave it out. In our tests on six compounds, our DFT code and VASP differed by 0.01 eV per atom on average in the coupling's effect on the formation energy.", "The hull is built from a list of measured and predicted phases of these elements, in the same method. Most of those were relaxed by a learned potential and then loosely by DFT, which in a few left the potential's cell as it was.", "In our tests the cohesive energies of 22 transition metals missed by 0.4 eV per atom on average, and a compound carries its elements' errors in proportion.", "The states at the Fermi level are averaged over about 0.1 eV.", "A label such as Ir1 counts that element's sites, in the structure's order.", "The formation energy is relative to hcp Sc (ferromagnetic in r²SCAN, unlike the real metal; the moments lower that metal by about 40 meV per Sc atom), fcc Ir, diamond Ge and diamond Si.", "Our list of phases has no other structure of this formula, so none was compared."], "values": {"formation_energy_eV_per_atom": -0.878, "energy_above_hull_meV_per_atom": 85, "cohesive_energy_eV_per_atom": 6.57, "band_gap_eV": 0.0, "states_at_fermi_level_per_eV_per_atom": 0.29, "unenhanced_sommerfeld_coefficient_mJ_per_K2_per_mol_of_atoms": 0.68, "density_g_per_cm3": 12.94, "volume_Å3_per_atom": 15.14, "magnetic_order": "none", "formation_energy_with_spin_orbit_eV_per_atom": -0.852, "band_gap_with_spin_orbit_eV": 0.0, "states_at_fermi_level_with_spin_orbit_per_eV_per_atom": 0.29, "dimensions_of_bonding": 3, "is_polar": false, "nearest_neighbours_Å": {"Ir–Si": 2.39, "Sc–Si": 2.65, "Ir–Ge": 2.68}, "neighbours": {"Sc": "3 Si (1 at 2.65 and 2 at 2.83 Å), 10 Ir (2 at 2.87, 4 at 2.97 and 4 at 3.07 Å), 2 Ge at 3.45 Å and 2 Sc at 3.48 Å", "Ir1": "4 Si at 2.41 Å, 4 Ir at 2.81 Å and 4 Sc at 2.87 Å", "Ir2": "2 Si at 2.39 Å (93° apart), 2 Ge at 2.68 Å, 4 Ir (1 at 2.81, 2 at 2.89 and 1 at 2.93 Å) and 4 Sc (2 at 2.97 and 2 at 3.07 Å)", "Ge": "8 Ir at 2.68 Å [cube]", "Si": "6 Ir (4 at 2.39 and 2 at 2.41 Å) and 3 Sc (1 at 2.65 and 2 at 2.83 Å)"}, "shortest_distances_of_other_pairs_Å": {"Si–Si": 3.33, "Ge–Ge": 3.48, "Ge–Si": 3.68}, "lowest_mixture_of_other_formulas": [{"formula": "Sc5Ir19Si12", "space_group": "P-62m", "share_of_atoms": 0.4, "formation_energy_eV_per_atom": -0.964, "structure_is_by_analogy": true}, {"formula": "Sc4Ir7Ge6", "space_group": "Im-3m", "share_of_atoms": 0.283, "formation_energy_eV_per_atom": -0.927, "structure_is_from": "the Materials Project"}, {"formula": "Sc3Ir7Si4", "space_group": "C2/m", "share_of_atoms": 0.233, "formation_energy_eV_per_atom": -1.044, "structure_is_by_analogy": true}, {"formula": "ScIr2", "space_group": "P6_3/mmc", "share_of_atoms": 0.083, "formation_energy_eV_per_atom": -0.848, "structure_is_from": "OQMD"}], "energy_above_that_mixture_meV_per_atom": 85}, "structure": {"cell": {"a": 9.327, "c": 3.48}, "sites": [["Sc", "4g", 0.1732, 0.6732, 0], ["Ir", "2c", 0, 0.5, 0.5], ["Ir", "8j", 0.0705, 0.2071, 0.5], ["Ge", "2a", 0, 0, 0], ["Si", "4g", 0.3738, 0.8738, 0]], "relaxed_in": "r²SCAN", "before_relaxation": {"source": "a calculated one from the Alexandria database", "space_group": "P4/mbm", "cell": {"a": 9.381, "c": 3.516}, "sites": [["Sc", "4g", 0.1731, 0.6731, 0], ["Ir", "2c", 0, 0.5, 0.5], ["Ir", "8j", 0.07, 0.2067, 0.5], ["Ge", "2a", 0, 0, 0], ["Si", "4g", 0.3738, 0.8738, 0]]}}, "notes_on_the_results": {"notes": ["The ScIr₂ in the mixture lies 37 meV per atom below a measured form, which is in space group Fd-3m (COD 2310175).", "No lower state came from starting with parallel spins."]}, "run_times": {"relaxation_and_ground_state": ["The learned potential PET-MAD, first guess at the structure, which DFT may not use (20 atoms): 23 s on 4 vCPUs (AMD EPYC).", "Our DFT code, r²SCAN single point, 4 runs (20 atoms): from 19 s (108 k-points, light settings) to 49 s (108 k-points, spin-polarised, light settings) on 4 vCPUs (Intel Xeon), summing to 2.5 min.", "Our DFT code, r²SCAN single point (20 atoms, 288 k-points): 14 s on 16 vCPUs (Intel Xeon).", "Our DFT code, r²SCAN relaxation, 2 runs (20 atoms): 17 s (126 k-points, 6 steps) and 25 s (288 k-points, 4 steps) on 16 vCPUs (Intel Xeon).", "Our DFT code, r²SCAN single point with band energies (20 atoms, 144 k-points, bands at 102 k-points): 41 s on 16 vCPUs (Intel Xeon).", "Our DFT code, r²SCAN single point with density of states (20 atoms, 108 k-points, 864-point k-mesh for the density of states): 27 s on 16 vCPUs (Intel Xeon).", "Our DFT code, r²SCAN+SOC single point with density of states (20 atoms, 108 k-points, 864-point k-mesh for the density of states): 85 s on 16 vCPUs (Intel Xeon).", "Together these used 67 vCPU-minutes."]}}